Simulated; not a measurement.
{"title": "an adsorbed AuCl₂ taking Cl from the terrace, and leaving as AuCl₃, on Au(111) with 1 Cl on the cell's terrace", "sort": "a metal adatom's uptake of a ligand, and its desorption", "process": "chemical etching, by neutral molecules or atoms in a vacuum, with no ions, light or solvent", "equation": "*AuCl₂ + *Cl → AuCl₃(g)", "notation": "A star marks an atom or group that is bound to the metal, and (g) one molecule in the gas. The adatom is written with every ligand that touches it, whether or not that also touches the terrace.", "surface": "Au(111), with one Au adatom as *AuCl₂, and 1 further Cl on the terrace in each cell (0.9 per nm²). A learned potential relaxed 132 arrangements, and DFT 1 of the lowest that have just those ligands on the adatom, a further Cl near it and a whole terrace. The lowest that kept those ligands and the terrace in DFT is used, and another form may be lower.", "series": [{"series": "A metal's adatom takes a ligand from the terrace and desorbs (the element that it takes: Cl; the atoms of that element that it already has: 2; its other ligands, which are O atoms: 0; the atoms of that element on the cell's terrace: 1)", "what_changes": "the metal and its face", "here": "Au on Au(111)"}, {"series": "A metal's adatom takes a ligand from the terrace and desorbs (the metal and its face: Au on Au(111); the atoms of that element that it already has: 2; its other ligands, which are O atoms: 0; the atoms of that element on the cell's terrace: 1)", "what_changes": "the element that it takes", "here": "Cl"}, {"series": "A metal's adatom takes a ligand from the terrace and desorbs (the metal and its face: Au on Au(111); the element that it takes: Cl; its other ligands, which are O atoms: 0; the atoms of that element on the cell's terrace: 1)", "what_changes": "the atoms of that element that it already has", "here": 2}, {"series": "A metal's adatom takes a ligand from the terrace and desorbs (the metal and its face: Au on Au(111); the element that it takes: Cl; the atoms of that element that it already has: 2; its other ligands, which are O atoms: 0)", "what_changes": "the atoms of that element on the cell's terrace", "here": 1}], "method": {"slab": "The slab was cut from the bulk crystal, with 4 atomic layers. The lowest 2 are held at the bulk's places. For this record DFT relaxed all but the 32 held atoms of the slab's 68 (Au₆₅Cl₃), in a periodic cell of 11.60 by 11.60 Å at 120° (1.16 nm²) that is 22.5 Å high.", "dft": "Plane-wave PAW DFT, with a cutoff of 510 eV (around which the plane waves fade out), a 4×4 mesh of k-points shifted from Γ by 0.5 and 0.5 of a step, Gaussian smearing of 0.2 eV and a dipole correction. Each gas is one molecule in a box, at the same cutoff. Structures were converged on r²SCAN+rVV10's own forces, to 0.03 eV/Å unless a doubt says otherwise, by our optimiser, in which a learned potential only chooses the next point. Each energy is then a single point with a search for lower electronic states, magnetic ones included. The values in rev-vdW-DF2 and RPBE are such single points on r²SCAN+rVV10's structures, and not those methods' own minima or saddles. RPBE has no dispersion term, so can put a state that dispersion binds, as it does a large adsorbed molecule, far too high.", "search": "Paths were searched with the potential PET-MAD (PET-MAD-S 1.6, learned from r²SCAN without spin), with D3(BJ) added. From 2 choices of reacting atoms it relaxed 80 poses with the bonds half made, tried to climb from 1 of them to saddles, and drove the bonds from 10 other starts, and found 10 paths, repeats included. The choices were of these sorts: with Cl pulled along the terrace; with Cl pulled off the terrace. 2 of the lowest paths were then tried in DFT. The record gives the lowest, preferring those without side reactions. A lower path, or another reaction altogether, may exist. Beside those counts, a second search from 21 new starts, with another learned potential, offered DFT no further path.", "zero_point_terms": "They are harmonic, from the vibrations of 9 atoms at and around the reacting bonds, with all the others held.", "warnings": "The optimiser's points go through the program's interface for dynamics, which can warn of a trajectory's energy whenever the search jumps to an unrelated structure. A real change of electronic state at a given structure shows against its single point, and is then listed as a doubt."}, "known_errors": ["This sort of step hasn't been checked against measurements. In a related check of 14 measured bonds of H, O, Cl and I atoms to metals, r²SCAN+rVV10 overbound by a mean 12% (28% in the four with a halogen), where RPBE erred by 5%.", "In 25 such steps whose site and path were searched again, from other seeds and harder, the barrier moved by a mean 0.09 eV (16%). It fell by 0.1 to 0.2 eV in four, and rose by 0.1 to 0.5 eV in six. ", "Energies are electronic ones, extrapolated to no smearing, with no zero-point, thermal or entropy terms and no spin–orbit coupling. They hold for this slab and coverage, and the slab's size wasn't varied for this case.", "The adatom stands for one that a step edge, an ion or earlier etching has supplied, and the cost of making it isn't included. Real metals often etch through a thicker reacted layer, or as dimers and trimers, which weren't calculated."], "doubts": ["The slab lacks the real face's herringbone reconstruction."], "reacting_bonds": {"mechanism_searched": "The adatom binds one more Cl, which may also stay bound to the terrace. The path ends at the adsorbed AuCl₃, if that has a minimum, and the desorption is then given only as an energy.", "bonds_to_form": ["Au65–Cl68"], "bonds_free_to_break_or_stay": ["Au63–Cl68", "Au62–Cl68"]}, "outcome": "No saddle was found. The atoms were dragged into the product's bonding, and fell out of it when they were let go. So as far as it was followed, the step needs only the rise to the products apart. The rest of the way to the gas wasn't calculated.", "values": [{"quantity": "rise with no saddle", "definition": "The energy of the products apart less that of the surface before the step. r²SCAN+rVV10 found no saddle on the way. The other methods didn't test for one.", "eV": {"r²SCAN+rVV10": 4.1, "rev-vdW-DF2": 3.4, "RPBE": 1.81}, "agreement": "The slab's 2 methods with dispersion span 0.70 eV, or 17% of r²SCAN+rVV10's value.", "zero_point_term_to_add_eV": {"r²SCAN+rVV10": -0.01}}, {"quantity": "reaction energy", "definition": "The energy of the products apart less that of the surface before the step. It's negative where the step releases energy. The surface after was relaxed from this path's end, and may not be in its lowest form.", "eV": {"r²SCAN+rVV10": 4.1, "rev-vdW-DF2": 3.4, "RPBE": 1.81}, "agreement": "The slab's 2 methods with dispersion agree on the sign, and span 0.70 eV, or 17% of r²SCAN+rVV10's value. RPBE, without dispersion, has the same sign as r²SCAN+rVV10.", "zero_point_term_to_add_eV": {"r²SCAN+rVV10": -0.01}}, {"quantity": "reaction energy to the lowest adsorbed product found", "definition": "The energy of the lowest adsorbed product of a separate search, to which no path was calculated, less that of the surface before the step. In it the adatom is on 3 terrace atoms, and has Cl at 2.56 Å (on 1 terrace atom), Cl at 2.56 Å (on 1 terrace atom) and Cl at 2.57 Å (on 1 terrace atom).", "eV": {"r²SCAN+rVV10": 0.47, "rev-vdW-DF2": 0.47, "RPBE": 0.57}, "agreement": "The slab's 2 methods with dispersion agree on the sign, and span 0.00 eV, or 0% of r²SCAN+rVV10's value. RPBE, without dispersion, has the same sign as r²SCAN+rVV10."}, {"quantity": "desorption energy from the lowest adsorbed product found", "definition": "The energy of the products apart less that of this adsorbed product. No barrier to it was searched for.", "eV": {"r²SCAN+rVV10": 3.63, "rev-vdW-DF2": 2.94, "RPBE": 1.24}, "agreement": "The slab's 2 methods with dispersion agree on the sign, and span 0.69 eV, or 19% of r²SCAN+rVV10's value. RPBE, without dispersion, has the same sign as r²SCAN+rVV10."}], "states": {"about": "All of these are r²SCAN+rVV10's, unless a key names another method. An atom's number is its place in the cell, and a bonded neighbour is any atom within about 1.3 times the sum of the covalent radii, which at a saddle can be a mere contact. Energies count from the surface before the step, with any arriving gas far away. Where a molecule has no bound empty level, its LUMO is a state of its box. A d band's centre is taken from 10 eV below the Fermi level to 5 eV above. The dipole is the whole cell's, and is positive where its positive end is on top.", "in_order": [{"state": "the surface before the step", "is": "a minimum", "energy_eV": 0.0, "lengths_Å": {"Au65–Cl68": 4.53, "Au63–Cl68": 2.62, "Au62–Cl68": 2.69}, "bonded_neighbours_Å": {"Au62": "Cl68 2.69, Au57 2.80, Au61 2.80, Au45 2.83, Au50 2.91, Au34 2.93, Au46 2.93, Au58 2.94", "Au63": "Cl68 2.62, Au59 2.79, Au47 2.81, Au64 2.81, Au58 2.90, Au52 2.90, Au46 2.94, Au35 2.96", "Au65": "Cl66 2.29, Cl67 2.29, Au52 2.85, Au53 2.90", "Cl68": "Au51 2.61, Au63 2.62, Au62 2.69"}, "bader_charges_e": {"Au62": 0.07, "Au63": 0.08, "Au65": 0.38, "Cl68": -0.42}, "work_function_eV": 5.59, "d_band_centres_from_the_fermi_level_eV": {"Au62": -3.76, "Au63": -3.81, "Au65": -3.61}, "dipole_e_Å": -0.21}, {"state": "the path's start", "is": "a minimum", "energy_eV": 0.0, "lengths_Å": {"Au65–Cl68": 4.5, "Au63–Cl68": 2.61, "Au62–Cl68": 2.71}}, {"state": "the path's end", "is": "no minimum, but the point to which the atoms were dragged", "energy_eV": 2.93, "lengths_Å": {"Au65–Cl68": 2.35, "Au63–Cl68": 3.86, "Au62–Cl68": 5.01}, "other_bonds_since_the_reactants": "Au49–Cl67, Au51–Cl68, Au52–Au65, Au53–Au65 and Au56–Cl66 parted"}, {"state": "the surface after the step", "is": "a minimum", "bonded_neighbours_Å": {"Au62": "9 Au at 2.90 to 2.92", "Au63": "9 Au at 2.90 to 2.92"}, "bader_charges_e": {"Au62": -0.03, "Au63": -0.03}, "work_function_eV": 5.26, "dipole_e_Å": -0.01}, {"state": "the leaving gas", "is": "a molecule of AuCl₃", "lengths_Å": {"Au65–Cl68": 2.22}, "bonded_neighbours_Å": {"Au65": "Cl68 2.22, Cl67 2.24, Cl66 2.24", "Cl68": "Au65 2.22"}, "bader_charges_e": {"Au65": 0.81, "Cl68": -0.16}, "homo_lumo_gap_eV": {"r²SCAN+rVV10": 0.99}}]}, "structures": {"about": "Positions in Å of the reacting groups and the atoms that hold them, with the vacuum along +z. The minima and saddles are r²SCAN+rVV10's. The slab is periodic in its plane, so two bonded atoms may be printed a cell apart.", "the path's start": "Au49 -0.03 6.73 13.10; Au51 3.04 1.74 13.08; Au52 1.41 4.19 13.03; Au53 2.92 6.75 13.09; Au56 4.41 4.23 13.09; Au62 1.46 -0.95 13.09; Au63 -0.17 1.76 13.11; Au65 2.14 5.38 15.52; Cl66 4.09 4.20 15.70; Cl67 0.18 6.55 15.72; Cl68 1.45 0.96 15.00", "the surface after the step": "Au49 -0.01 6.70 13.11; Au51 -2.91 11.73 13.11; Au52 -4.36 14.24 13.11; Au53 -8.71 6.70 13.11; Au56 -7.26 4.19 13.11; Au62 -4.36 9.22 13.11; Au63 -5.81 11.73 13.11"}, "run_times": ["search for an adatom's site with the learned potential PET-MAD and D3(BJ), 2 runs (68 atoms): 305 to 839 s each on 16 vCPUs (AMD EPYC, Intel Xeon).", "r²SCAN+rVV10 relaxation, with the learned potential PET-MAD choosing the steps, 5 runs (64 to 68 atoms): 95 to 667 s each on 16 vCPUs (AMD EPYC, Intel Xeon).", "r²SCAN+rVV10 single point, with a search for lower electronic states, 7 runs (64 to 68 atoms): 563 to 1,801 s each on 16 vCPUs (AMD EPYC, Intel Xeon).", "r²SCAN+rVV10 relaxations of a molecule in the DFT code, from several shapes and spins (4 atoms): 1,830 s on 8 vCPUs (Intel Xeon).", "search for the step's paths with the learned potential PET-MAD and D3(BJ) (68 atoms): 534 s on 16 vCPUs (AMD EPYC).", "starts for a second search with the learned potential PET-MAD and D3(BJ) (68 atoms): 365 s on 8 vCPUs (AMD EPYC).", "searches for saddles and their ends with a learned potential, and not DFT (68 atoms): 12 s on one shared H100.", "r²SCAN+rVV10 search for saddles and their ends in the DFT code, with the learned potential PET-MAD choosing the steps (68 atoms): 8,545 s on 16 vCPUs (Intel Xeon).", "r²SCAN+rVV10 search for saddles and their ends in the DFT code, with the learned potential PET-MAD choosing the steps (68 atoms): 11,012 s on 32 vCPUs (Intel Xeon).", "r²SCAN+rVV10 single point, with a search for lower electronic states, 2 runs (68 atoms): 517 to 832 s each on 32 vCPUs (AMD EPYC, Intel Xeon).", "r²SCAN+rVV10 relaxation of a molecule in the DFT code, with the learned potential PET-MAD choosing the steps, 2 runs (4 atoms): 51 to 63 s each on 8 vCPUs (Intel Xeon).", "r²SCAN+rVV10 single point of a molecule in the DFT code, with a search for lower electronic states, 2 runs (4 atoms): 99 to 113 s each on 8 vCPUs (Intel Xeon).", "rev-vdW-DF2 single point of a molecule in the DFT code, with a search for lower electronic states (4 atoms): 50 s on 8 vCPUs (Intel Xeon).", "RPBE single point of a molecule in the DFT code, with a search for lower electronic states (4 atoms): 19 s on 8 vCPUs (Intel Xeon).", "rev-vdW-DF2 single point, with a search for lower electronic states, 3 runs (64 to 68 atoms): 390 to 619 s each on 16 vCPUs (AMD EPYC, Intel Xeon).", "RPBE single point, with a search for lower electronic states, 3 runs (64 to 68 atoms): 480 to 1,068 s each on 16 vCPUs (Intel Xeon, Intel Xeon 6975P-C).", "r²SCAN+rVV10 force constants by finite differences in the DFT code, 2 runs (64 to 68 atoms): 1,459 to 3,816 s each on 16 vCPUs (AMD EPYC, Intel Xeon).", "r²SCAN+rVV10 force constants by finite differences in the DFT code (4 atoms): 208 s on 8 vCPUs (Intel Xeon)."]}